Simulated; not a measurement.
{"formula": "PaAt4", "space_group": "C2/m", "property": "electric field gradients and quadrupole couplings", "method": {"name": "r²SCAN+rVV10", "program": "dft", "known_error": "In our tests on 74 crystals, none a known magnet or with a U, 83 quadrupole couplings lay typically 10% from the measured ones, but small ones can be far off, and in four salts with nearly degenerate d orbitals Fe's Mössbauer splittings were mostly 1.6 to 3 times too large."}, "notes": ["The gradients are for atoms at rest. Vzz is the tensor's principal value of largest size. A site's number counts its element's sites in the structure's order.", "Spin–orbit coupling is left out, which can move the gradients at and beside Pa and At. In our tests it moved some heavy elements' by next to nothing, and Bi's in Bi₂Se₃ by over half.", "We haven't compared a gradient at At1, At2 and At3 with measurement, so the known error doesn't cover it.", "The gradients are those of the magnetic state, whose order, uneven filling of the orbitals or slight distortion can give a site a gradient or an asymmetry that the structure's symmetry forbids. Where it makes a site's atoms differ, the largest is given.", "The remaining notes are on the crystal's structure and ground state.", "Nearly all the compounds of At from which the hull is built are copies of like elements' compounds, so a missing competing phase is likelier than usual.", "Few compounds of Pa have been made, so a missing competing phase is likelier than usual.", "Spin–orbit coupling, left out unless a result names it, is strong in At. In our r²SCAN tests it raised four astatides' formation energies by 0.2 eV per At atom, lowered KAtF₄'s by as much, and narrowed the astatides' gaps by up to 0.9 eV.", "A partly filled 5f shell has several states in r²SCAN, and a calculation can end in one that is up to 0.1 eV per atom above the lowest, with another gap and another ranking of the magnetic orders.", "With moments on an open 5f shell, the gap in r²SCAN+rVV10 was typically one to two thirds of HSE06's in our tests, both without spin–orbit coupling, which may narrow them.", "With spin–orbit coupling a gap in r²SCAN+rVV10 is usually too narrow, so it needn't be nearer the real one than the gap without.", "r²SCAN+rVV10 can choose the wrong magnetic order, or give one to a crystal that really has none."], "caution": "Some of these results are doubtful; see the notes after them.", "values": {"sites": {"Pa": {"Vzz_1e21_V_per_m2": null}, "At1": {"Vzz_1e21_V_per_m2": -39.7, "asymmetry": 0.45, "Vzz_axis": "along b"}, "At2": {"Vzz_1e21_V_per_m2": 20.2, "asymmetry": 0.62, "Vzz_axis": "towards a neighbouring Pa"}, "At3": {"Vzz_1e21_V_per_m2": 37.3, "asymmetry": 0.99}}}, "structure": {"cell": {"a": 12.179, "b": 9.857, "c": 7.907, "beta": 94.89}, "sites": [["Pa", "4i", 0.1968, 0, 0.4421], ["At", "4i", 0.0574, 0, 0.7642], ["At", "4i", 0.3326, 0, 0.1406], ["At", "8j", 0.131, 0.3093, 0.3349]], "relaxed_in": "r²SCAN+rVV10", "starting_structure": "a guess, made by putting other elements into another crystal's structure, with its cell estimated from like compounds, by learned potentials and a fit to DFT's volumes"}, "ground_state": {"method": "r²SCAN+rVV10", "program": "dft", "energy_above_hull_meV_per_atom": 5, "magnetic_order": "antiferromagnetic", "kind_of_order_is_decided_in_this_method": false}, "notes_on_the_results": {"notes": ["In 10²¹ V/m², Vzz comes out as −11.3 (asymmetry 0.20) at Pa. That isn't given as a value, since the f shell may be partly filled, and this calculation can't be relied on for which of its orbitals are filled.", "By Löwdin's projections, At1's p orbital along the axis of Vzz holds 1.81 electrons, and the two across it 1.66 each on average; At2's p orbital along the axis of Vzz holds 1.64 electrons, and the two across it 1.77 each on average; At3's p orbital along the axis of Vzz holds 1.59 electrons, and the two across it 1.75 each on average. These counts move charge from anions to cations, so they compare only between sites with like neighbours, and to about 0.03 electron. In our tests an imbalance of under 0.2 electron followed the gradient poorly.", "Where the asymmetry is near 1, Vzz's sign and axis say little.", "The remaining notes are on the crystal's structure and ground state.", "The crystal lies 5 meV per atom above another structure of this formula, one built by analogy with a form of ThI₄, in space group P2_1/c.", "The ground state's moments on protactinium are the spins alone, without the orbital moments that spin–orbit coupling brings. The real moments on protactinium, and their order, may be quite different, or they may vanish.", "The magnetic order is undecided, since the lowest states are too close to rank with confidence.", "The gap depends on the order: in r²SCAN+rVV10 and on the same k-points, another state, with a net moment of 1.0 μB per formula unit, has a gap that is 0.07 eV narrower.", "The ground state's band edges weren't searched for again with spin–orbit coupling, so its gap with that may be too wide."]}, "run_times": {"this_property": ["r²SCAN+rVV10 single point with electric field gradients (20 atoms, 48 k-points, spin-polarised): 14 min on 16 vCPUs (Intel Xeon).", "r²SCAN+rVV10 single point (20 atoms, 48 k-points, spin-polarised): 9.8 min on 16 vCPUs (Intel Xeon).", "Together these used 6.2 vCPU-hours."]}}